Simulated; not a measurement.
{"step": "cyclo[C(CHCH3)CHCHCHCH]* → cyclo[C(CHCH2)CHCHCHCH]* + H*", "face": "NiAl(100)", "about": "Part of a network of reactions for the thermal atomic layer deposition of NiAl on itself. The slab was cut from the crystal at rev-vdW-DF2's lattice (a = 2.881 Å), and is 8.6 Å thick, with its lowest 57% of atoms held and Al outermost. In rev-vdW-DF2 its surface energy is 26% above that of the lowest face that was tried, (110), at chemical potentials midway between those of the film's equilibria with its two neighbouring solids. In rev-vdW-DF2's tests of this slab with Cl, CO and an adatom, a finer k-mesh than the energies' moved an energy of adsorption by up to 0.02 eV (1.4%), a wider cell (where the site was the same) by 0.007 eV (0.4%), and more held layers by 0.03 eV (1.9%), where the percentages are of those energies' mean size.", "method": "Plane-wave PAW DFT in our DFT code. rev-vdW-DF2 made the structures and vibrations, from starts that learned potentials proposed, and r²SCAN+rVV10, optB88-vdW and RPBE are single points on those structures. optB88-vdW is close kin to rev-vdW-DF2, so their agreement shows little, and RPBE has no dispersion, so it binds large fragments too weakly. A star marks what is adsorbed. Each fragment is alone in its cell on a clean face, where a film that grows is crowded and rough. Energies are electronic, with no zero-point energy unless they say so. The slab is Al48Ni36, with its lowest 48 atoms held, in a cell of 1.00 nm² by 25 Å, with a dipole correction. Its k-mesh is 2×2 shifted for structures and 3×3 shifted for energies, which are extrapolated from a Gaussian smearing of 0.2 eV. Each energy had a search for lower electronic states. rev-vdW-DF2's also tested for a magnet, and the other methods have spin only where it found one. Wavenumbers are with the slab held still, so by the reduced mass the stretch of a bond to one of its atoms is too low, by up to about half where that atom is much the lighter. Reactants and products are each at their lowest found, and apart, from runs that aren't among those timed here. Free molecules and solids were relaxed in rev-vdW-DF2 too, in cells and meshes of their own, and each method has one cutoff for them and the slab. Atoms count as bonded within 1.22 times the sum of their covalent radii plus 0.1 Å, and hollows of different stacking aren't told apart.", "search": "The learned potential PET-MAD began 18 scans and 40 guesses with the bonds half made, and refined the lowest, which it also tried at 24 other places. Another learned potential climbed from 32 copies of the lowest tops. DFT tried 1 of the lowest paths, and a lower one may exist. Moves between sites and conformers are taken to be faster than the step. One calculator jumped between all these structures, which is the likely cause of any warning on its trajectory's energy.", "known_errors": ["Against 15 barriers of small molecules on Ru, Rh, Ir and NiAl, derived from measurements (three are those of functionals that match molecular beams, one of them RPBE), the mean absolute error was 0.41 eV (46% of the mean size) in rev-vdW-DF2, 0.50 (55%) in r²SCAN+rVV10, 0.35 (39%) in optB88-vdW and 0.16 (18%) in RPBE. On average rev-vdW-DF2 put the 7 from the gas 0.56 eV (77%) too low, the 5 splittings on the surface 0.29 eV (31%) too low and the 3 recombinations 0.28 eV (22%) too high. In rev-vdW-DF2, 29 differences between them of over 0.2 eV (0.87 on average) were 58% off, and 86% had the right sign. So rev-vdW-DF2 missed our pass mark (0.2 eV and 25%, with differences under 50% off and 85% right in sign). RPBE met it. Trends between faces are barely tested. No measured case had a halogen, a precursor or a large ligand, or was on Mo or a silicide.", "A random 162 steps were searched again on PET-MAD alone, about three times as hard and from another seed. In rev-vdW-DF2 its top was over 0.1 eV lower (about 14% of a typical barrier) in 24, and that much higher in 11. Only 10 of the lower ones were converged saddles that lead to the products, and those were at most 0.5 eV lower.", "As a test of the program alone, VASP made r²SCAN+rVV10 single points on the same structures for 1099 steps of smaller fragments without spin. Its barriers differed from our DFT code's by a mean 0.004 eV (0.6% of their mean size), and by at most 0.03."], "outcome": "The top is a saddle that was converged on DFT's forces, with a negative curvature along its mode. DFT relaxations from its two sides gave the structures before and after it. Those could stop at 0.05 eV/Å, so either may be a shelf and no true minimum.", "top_above_the_reactants_eV": {"rev-vdW-DF2": 0.9, "r²SCAN+rVV10": 1.04, "optB88-vdW": 0.81, "RPBE": 0.95, "range": "0.23 eV, 25% of their mean size (0.23 eV without RPBE)"}, "top_above_the_free_molecule_eV": {"rev-vdW-DF2": -2.47, "r²SCAN+rVV10": -2.63, "optB88-vdW": -2.56, "RPBE": -1.0, "range": "1.63 eV, 75% of their mean size (0.16 eV without RPBE)", "signs": "agree"}, "reaction_energy_eV": {"rev-vdW-DF2": -0.37, "r²SCAN+rVV10": -0.42, "optB88-vdW": -0.42, "RPBE": -0.23, "range": "0.19 eV, 53% of their mean size (0.05 eV without RPBE)", "signs": "agree"}, "rates": {"about": "By transition-state theory, at kT/h over the highest in free energy of the top and the two sides, with no tunnelling, diffusion or count of equivalent paths. Where two fragments meet, a constant is per site, and is to be multiplied by both coverages. The adsorbate's atoms vibrate harmonically on a rigid slab, with imaginary modes and those under 50 cm⁻¹ raised to that, which understates the entropy of what is loosely bound.", "°C": [200, 300, 400], "forward": {"rev-vdW-DF2_zero_point_change_to_the_top_eV": -0.17, "rev-vdW-DF2_prefactor_over_the_top_at_300_°C_per_s": "1.4e+12", "log10_rate_constant_per_s": {"rev-vdW-DF2": [4.4, 5.8, 6.8], "r²SCAN+rVV10": [2.8, 4.5, 5.7], "optB88-vdW": [5.4, 6.6, 7.4], "RPBE": [3.8, 5.3, 6.3], "range": [2.6, 2.1, 1.7], "range_without_RPBE": [2.6, 2.1, 1.7]}}, "backward": {"rev-vdW-DF2_zero_point_change_to_the_top_eV": -0.02, "rev-vdW-DF2_prefactor_over_the_top_at_300_°C_per_s": "4.0e+12", "log10_rate_constant_per_s": {"rev-vdW-DF2": [-0.7, 1.6, 3.2], "r²SCAN+rVV10": [-2.7, 0.0, 1.9], "optB88-vdW": [-0.3, 2.0, 3.6], "RPBE": [0.2, 2.4, 3.9], "range": [2.9, 2.4, 2.0], "range_without_RPBE": [2.4, 2.0, 1.7]}}, "from_the_gas": {"about": "Of an ideal gas that is trapped at every collision, and then either leaves or takes this step, on 15 sites a nm².", "collisions_per_site_and_s_at_10_Pa": [8400.0, 7600.0, 7100.0], "log10_chance_per_collision": {"rev-vdW-DF2": [0.0, 0.0, 0.0], "r²SCAN+rVV10": [0.0, 0.0, 0.0], "optB88-vdW": [0.0, 0.0, 0.0], "RPBE": [0.0, 0.0, 0.0], "range": [0.0, 0.0, 0.0], "range_without_RPBE": [0.0, 0.0, 0.0]}}}, "in_rev-vdW-DF2": {"apart": {"cyclo[C(CHCH3)CHCHCHCH]*": "C to 1 Al (×5)", "cyclo[C(CHCH2)CHCHCHCH]*": "C to 1 Al (×6)", "H*": "H to 1 Al"}, "along_the_path": {"before": {"eV_against_the_top_on_the_structures_mesh": -0.43, "parting_C1–H2_Å": 1.13, "bonded": "C to 1 Al (×4)"}, "top": {"eV_against_the_top_on_the_structures_mesh": 0.0, "parting_C1–H2_Å": 1.73, "bonded": "H to 1 Al; C to 1 Al (×4)"}, "after": {"eV_against_the_top_on_the_structures_mesh": -0.11, "parting_C1–H2_Å": 2.5, "bonded": "H to 1 Al; C to 1 Al (×4)"}}, "at_the_top": {"bonds_to_the_slab_Å": {"H2–Al(s)": [1.67], "C8–Al(s)": [2.11], "C10–Al(s)": [2.04], "C12–Al(s)": [2.03], "C14–Al(s)": [2.16]}, "own_bonds_Å": {"C1–C5": 1.38, "C5–C7": 1.42, "C7–C8": 1.46, "C8–C10": 1.55, "C10–C12": 1.57, "C7–C14": 1.43, "C12–C14": 1.53}, "bader_charge_e": -2.73, "bader_charges_e": {"C1": -0.02, "C5": -0.03, "C7": -0.04, "C8": -0.52, "C10": -0.59, "C12": -0.59, "C14": -0.48}, "work_function_eV": {"clean": 4.22, "with_it": 3.94}, "largest_move_of_a_slab_atom_Å": 0.14, "wavenumbers_cm-1": "452i 91 144 174 203 252 291 350 384 455 477 536 561 601 649 683 751 767 801 832 868 887 913 937 950 974 1009 1021 1113 1157 1187 1192 1231 1303 1356 1375 1446 1585 2904 2925 3002 3018 3041 3052 3133", "structure_Å": "C1 0.00 0.00 3.19; H2 -0.36 0.87 1.74; H3 0.91 0.59 3.24; H4 -0.87 0.43 3.68; C5 0.05 -1.35 2.93; H6 -0.84 -1.96 3.08; C7 1.20 -2.00 2.39; C8 2.46 -1.37 2.02; H9 2.76 -0.48 2.58; C10 3.52 -2.50 1.88; H11 4.22 -2.48 2.74; C12 2.69 -3.84 1.87; H13 3.00 -4.50 2.70; C14 1.24 -3.39 2.04; H15 0.52 -4.07 2.51; Al(s) -0.33 0.93 0.07; Al(s) 2.11 -0.72 0.04; Al(s) 4.47 -2.32 0.09; Al(s) 2.90 -4.74 0.06; Al(s) 0.49 -3.13 0.03"}}, "notes": ["No barrier was sought between the gas and its adsorbed state."], "run_times": ["a search for a fragment's poses with the learned potential PET-MAD (99 atoms): 679 s on 16 vCPUs (AMD EPYC).", "a search for a step's saddles with the learned potential PET-MAD (99 atoms): 420 s on 16 vCPUs (AMD EPYC).", "rev-vdW-DF2 search for a saddle and its ends in our DFT code, with the learned potential PET-MAD choosing the steps (99 atoms): 275 s on 16 vCPUs (AMD EPYC).", "rev-vdW-DF2 relaxation of a slab in our DFT code (84 atoms): 53 s on 16 vCPUs (Intel Xeon).", "rev-vdW-DF2 single point on a slab in our DFT code, with a search for lower electronic states, 3 runs (84 to 99 atoms): 25 to 516 s each on 16 vCPUs (AMD EPYC, Intel Xeon).", "r²SCAN+rVV10 single point on a slab in our DFT code, with a search for lower electronic states, 2 runs (84 to 99 atoms): 131 to 214 s each on 16 vCPUs (Intel Xeon).", "optB88-vdW single point on a slab in our DFT code, with a search for lower electronic states, 2 runs (84 to 99 atoms): 37 to 89 s each on 16 vCPUs (AMD EPYC, Intel Xeon).", "RPBE single point on a slab in our DFT code, with a search for lower electronic states, 2 runs (84 to 99 atoms): 58 to 63 s each on 16 vCPUs (AMD EPYC, Intel Xeon).", "searches for saddles and their ends with a learned potential, and not DFT (99 atoms): 20 s on one shared H100.", "rev-vdW-DF2 force constants of an adsorbate by finite differences in our DFT code, 3 runs (99 atoms): 324 to 869 s each on 16 vCPUs (AMD EPYC)."]}